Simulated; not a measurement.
{"formula": "CsCoF3", "space_group": "C2/m", "property": "dielectric response", "method": {"name": "r²SCAN+U (U = 2.3 eV on Co) finite displacements for the vibrations and the Born charges, by forces and Berry phases, and HSE06 perturbation theory for the electronic permittivity, at 0 K, in its magnetic order", "program": "dft", "known_error": "In our tests of this method on magnetic insulators in which HSE06 gave a value, most of them with a U, the electronic permittivity was typically 5% from the measured one (12 crystals, whose mean errors reached 10%), and the static one typically 7% (15, many measured at room temperature, whose mean errors reached 21%)."}, "notes": ["Perturbation theory here doesn't take r²SCAN with spin, so the electronic permittivity is HSE06's, on the same structure.", "The indices and the reflectance, at normal incidence, hold well below the gap and above the vibrations, and the polarisability is by Clausius and Mossotti's relation. A single permittivity is a mean over directions, and the single index and the reflectance follow from the mean electronic permittivity. The principal indices are listed lowest first, and the birefringence is their spread.", "Tensors have x along a and y in the plane of a and b, and a Born tensor is that of the atom at its site's listed position, with a row for each direction of the field. An element's sites are numbered in the structure's order.", "The listed frequencies are harmonic, at Γ and transverse, with each degenerate set given once. Stability away from Γ wasn't calculated.", "The remaining notes are on the crystal's structure and ground state.", "In our tests on five chlorides and bromides, the gap in r²SCAN with a U was up to 1.5 eV too narrow. We have tested no fluoride, whose gap may be several eV too narrow.", "r²SCAN+U can choose the wrong magnetic order, or give one to a crystal that really has none.", "With a U, an order of the d orbitals can distort a crystal far more than it really does."], "structure": {"cell": {"a": 10.745, "b": 6.199, "c": 8.303, "beta": 115.33}, "sites": [["Cs", "2a", 0, 0, 0], ["Cs", "4i", 0.2129, 0, 0.64], ["Co", "2d", 0, 0.5, 0.5], ["Co", "4i", 0.3774, 0, 0.1335], ["F", "2b", 0, 0.5, 0], ["F", "4e", 0.25, 0.25, 0], ["F", "4i", 0.2964, 0, 0.3203], ["F", "8j", 0.0114, 0.2841, 0.3215]], "relaxed_in": "r²SCAN+U (U = 2.3 eV on Co)", "starting_structure": "a measured one from the Crystallography Open Database"}, "values": {"static_permittivity": 6.46, "electronic_permittivity": 2.39, "ionic_permittivity": 4.07, "refractive_index": 1.55, "principal_refractive_indices": [1.539, 1.54, 1.556], "birefringence": 0.017, "reflectance_below_the_gap": 0.046, "electronic_polarisability_Å3_per_formula_unit": 6.29, "static_permittivity_tensor": [[5.94, 0, -0.01], [0, 5.88, 0], [-0.01, 0, 7.56]], "electronic_permittivity_tensor": [[2.37, 0, 0], [0, 2.37, 0], [0, 0, 2.42]], "born_charges_e": [{"site": "Cs1", "mean": 1.39, "tensor": [[1.43, 0, 0], [0, 1.43, 0], [0, 0, 1.32]]}, {"site": "Cs2", "mean": 1.37, "tensor": [[1.41, 0, 0], [0, 1.42, 0], [0, 0, 1.28]]}, {"site": "Co1", "mean": 1.99, "tensor": [[1.85, 0, -0.04], [0, 1.83, 0], [-0.06, 0, 2.29]]}, {"site": "Co2", "mean": 2.26, "tensor": [[2.13, 0, -0.01], [0, 2.13, 0], [0, 0, 2.53]]}, {"site": "F1", "mean": -1.23, "tensor": [[-1.64, 0, 0.39], [0, -0.91, 0], [0.42, 0, -1.13]]}, {"site": "F2", "mean": -1.23, "tensor": [[-1.09, 0.31, -0.19], [0.32, -1.46, 0.33], [-0.21, 0.36, -1.13]]}, {"site": "F3", "mean": -1.16, "tensor": [[-1.24, 0, -0.04], [0, -0.92, 0], [-0.01, 0, -1.31]]}, {"site": "F4", "mean": -1.16, "tensor": [[-1.01, 0.13, 0.03], [0.12, -1.17, -0.05], [0.02, -0.03, -1.3]]}], "infrared_active_frequencies_cm-1": [64, 65, 66, 78, 102, 102, 106, 106, 127, 156, 161, 188, 196, 202, 205, 231, 233, 238, 252, 253, 312, 350, 358, 373, 378, 423, 470], "permittivity_that_each_adds": [0.14, 0.05, 0.04, 0.66, 0.53, 0.57, 0.04, 0.0, 0.0, 0.0, 0.0, 0.0, 0.12, 0.02, 0.04, 0.23, 0.33, 0.19, 0.07, 0.07, 0.42, 0.01, 0.0, 0.27, 0.26, 0.02, 0.0], "other_optical_frequencies_cm-1": [67, 73, 74, 137, 156, 158, 206, 216, 235, 246, 247, 319, 320, 375, 424], "highest_polar_longitudinal_frequency_cm-1": 474}, "ground_state": {"method": "r²SCAN+U", "program": "dft", "energy_above_hull_meV_per_atom": 0, "magnetic_order": "antiferromagnetic"}, "notes_on_the_results": {"notes": ["Of the 4.07 that the ions add to the mean permittivity, 0.66 comes from the vibration at 78 cm⁻¹ (kinetic energy 56% Cs, 23% Co and 21% F), 0.57 from that at 102 cm⁻¹ (47% Cs, 28% Co and 25% F) and 0.53 from that at 102 cm⁻¹ (48% Cs, 26% F and 26% Co). The lowest vibration that adds 0.1 or more is at 64 cm⁻¹ (90% Cs), and adds 0.14. The polar vibrations' mean frequency, weighted by what each adds and taken over inverse squares, is 116 cm⁻¹.", "The lowest optical vibration's kinetic energy is 90% Cs, and the highest one's 92% F.", "The structure's symmetry forbids piezoelectricity.", "For comparison, the crystal was relaxed again and calculated wholly in PBEsol, with a U of 3.32 eV on Co. Its volume there is 1.7% smaller, and its space group is C2/c. Its gap on the k-mesh is then 3.15 eV. That gives a mean electronic permittivity of 2.66 and a static one of 7.58, with the lowest vibration at 34 cm⁻¹. That relaxation, and any run in PBEsol with phonons or Berry phases, count in this record's times, but not in its values.", "The remaining notes are on the crystal's structure and ground state.", "The crystal's structure is within 0.1 Å of space group R-3m.", "The crystal's relaxation began in space group R-3m with 15 atoms in the primitive cell, and didn't keep that symmetry."]}, "run_times": {"this_property": ["r²SCAN+U finite-difference Γ-point phonons with their ground state (30 atoms, 24 k-points, spin-polarised): 1.9 h on 16 vCPUs (AMD EPYC).", "r²SCAN+U single point with Berry-phase polarisation, 28 runs (30 atoms, 4×4×4 k-mesh, spin-polarised): 25 s to 2.1 min each on 16 vCPUs (AMD EPYC), summing to 40 min.", "HSE06 single point (30 atoms, 9 k-points, spin-polarised): 6.6 min on 16 vCPUs (AMD EPYC).", "HSE06 DFPT permittivity and Born charges with their ground state (30 atoms, 9 k-points, further k-points of its own for the field's response, spin-polarised): 5.3 min on 32 vCPUs (AMD EPYC).", "PBEsol+U single point, 4 runs (30 atoms, 24 k-points, spin-polarised): 31 to 55 s each on 4 vCPUs (AMD EPYC), summing to 2.8 min.", "PBEsol+U search for the lowest filling of the orbitals, 2 runs (30 atoms, 9 k-points, spin-polarised, light settings): 2.2 to 6.4 min each on 4 vCPUs (AMD EPYC).", "PBEsol+U relaxation, 3 runs (30 atoms, spin-polarised): from 43 s to 2.2 min (both of those: 24 k-points, 8 steps) on 16 vCPUs (AMD EPYC), summing to 3.8 min.", "PBEsol+U single point with band energies, 2 runs (30 atoms, 96 k-points, spin-polarised): 63 s (bands at 51 k-points) and 83 s (bands at 102 k-points) on 16 vCPUs (AMD EPYC).", "PBEsol+U DFPT Γ-point phonons, permittivity and Born charges with their ground state (30 atoms, 24 k-points, spin-polarised): 2.6 h on 16 vCPUs (AMD EPYC).", "Together these used 91 vCPU-hours."]}}